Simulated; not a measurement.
{"formula": "Be2B", "space_group": "Fm-3m", "property": "the elastic constants, and the bulk, shear and Young's moduli", "method": {"name": "small strains, starting from the crystal as relaxed in vdW-DF3-opt2", "program": "VASP 6.6.1", "run_in": "vdW-DF3-opt2", "as_run": ["VASP strained the relaxed crystal, in vdW-DF3-opt2."], "in_general": "The cell is strained slightly along each independent direction, its atoms are relaxed, and the elastic constants are read from the stresses, in the ground state's own method and magnetic order. The moduli are Hill's means for a dense polycrystal at 0 K. They say how a perfect crystal gives at first, and nothing of when it yields or breaks. Our DFT code, VASP or ABINIT gives the forces and stresses, and our own scripts fit the constants to them. Outside our DFT code they also relax the atoms, and they correct VASP's stress for its cutoff."}, "notes": ["VASP strained the relaxed crystal, in vdW-DF3-opt2."], "structure": {"cell": {"a": 4.557}, "sites": [["Be", "8c", 0.25, 0.25, 0.25], ["B", "4a", 0, 0, 0]], "relaxed_in": "vdW-DF3-opt2", "starting_structure": "a measured one from the Crystallography Open Database"}, "values": {"bulk_modulus_in_GPa": 149, "shear_modulus_in_GPa": 114, "Young's_modulus_in_GPa": 272}, "notes_on_the_results": {"notes": ["Elastic constants in GPa (atoms relaxed under strains of about 2%): C₁₁ = 264, C₁₂ = 91.1, C₄₄ = 137.", "A polycrystal, by Hill's mean: bulk modulus 149 GPa, shear modulus 114 GPa, Young's modulus 272 GPa, Poisson's ratio 0.19."]}, "run_times": {"this_calculation": ["The learned potential PET-OMat, finite-difference Hessian to precondition DFT's relaxation, 2 runs (3 atoms): 8 s each on 4 vCPUs (AMD EPYC).", "VASP, vdW-DF3-opt2 relaxation in a fixed cell for the elastic constants, 2 runs (3 atoms, 23×23×23 k-mesh, 3 steps): 87 to 94 s each on 16 vCPUs.", "Together these used 49 vCPU-minutes."]}}